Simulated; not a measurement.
{"film": "amorphous In–Ga–Zn oxide (In:Ga:Zn = 1:3:6)", "defect": "an oxygen vacancy", "method": "Plane-wave PAW DFT in VASP 6.6.1, with the potentials In_d, Ga_d_GW, Zn, O and H, at 450 eV, in a periodic amorphous cell of about 72 metal atoms, made self-consistent at the one k-point (¼, ¼, ¼). Each run begins with a rough one in PBEsol, which in a charged cell gives a BRMIX warning, as it starts from neutral atoms. Every run is a single point at a structure that r²SCAN relaxed in our DFT code, in a cell that a learned potential had quenched. A defect's structure is a minimum from a search about one site. It needn't be the lowest there, nor its charge the stable one. The cell has one defect for about 100 O, and a uniform background cancels any charge. Its O are matched to the perfect film's by the least movement, which also names any vacant site, and a distance from the defect is from the nearest of that site and its H. r²SCAN and LAK are meta-GGAs, and HSE06 is a screened hybrid. A quadrupole coupling, as NMR sees it, is C_Q = eQV_zz/h, where V_zz is the largest principal value in size of the electric field gradient at the nucleus, with the atoms at rest and no spin. η is that tensor's asymmetry, from 0 to 1, and near 1 the sign of C_Q means little. Q is 2.85783 for ²H, −25.58 for ¹⁷O, 772 for ¹¹⁵In, 107 for ⁷¹Ga and 122 for ⁶⁷Zn, in mb (Pyykkö, Mol. Phys. 116, 1328, 2018), the last good to 8%. The cores are frozen, so their polarisation is left out. The atoms described are any H, any hydroxyl's O, the nearest metal to any H on metal and, where electrons are trapped, the nearby metal or pair of metals whose spheres gain most s electrons in r²SCAN. Beside an H, those must also match the metals that hold the electrons in our DFT code. If that leaves no O or no metal, the most changed one is added, which is that within 4 Å whose 1s level the defect moves most, up or down. In, Ga and Zn count as bonded to O within 2.65, 2.35 and 2.5 Å, and to H within 2.45, 2.2 and 2.25, and H to O within 1.3.", "film's_making": "The film is modelled by 8 cubic, periodic and stoichiometric cells of 154 atoms, with no surface and no hydrogen of their own. A learned potential cooled each from a melt, at 10 K/ps from 1,900 to 700 K, at no pressure. r²SCAN relaxed the cells to zero pressure, though a cube keeps a shear stress of about 1 GPa, and aged them: it put a vacancy (neutral, and +2) or a proton at each O, or a hydride beside each metal atom, relaxed, undid that and relaxed again, and kept any form that was over 0.04 eV lower with no O–O or metal–metal bond. A wider search can still find lower ones. A sputtered or ALD film isn't made so, and its structure may differ.", "known_errors": "Against PySCF's r²SCAN with all electrons in 11 small molecules, the gradients at In, Ga and Zn were on average 10 to 12% too small with the usual potentials, and 2 to 4% with semicore ones, which free the next s and p shells. With either they were about 4% too small at O, and 3% too large at H. In four cells of amorphous InGaZnO₄, semicore potentials raised In's by 10%, Ga's by 9% and Zn's by 4%. No value here is corrected for that. In five defects' cells with the usual potentials, a cutoff of 600 eV or four k-points moved an element's in r²SCAN by under 1% on average. No larger cell was tried, and no second code has repeated a film.", "lab_check": "Against seven measured couplings of Zn, Ga and O in crystalline oxides and hydroxides, r²SCAN's median miss was 20%, which misses our bar of 15%, LAK's 20% and HSE06's 18%. r²SCAN's were 20 to 26% too small at three Ga, 43% at the one Zn, and up to 17% too large at three O. With semicore potentials, which we tried afterwards, its median miss was 18%. We found none at In or H, or in a film.", "series": "Quadrupole couplings: oxygen vacancies in amorphous In–Ga–Zn oxide (In:Ga:Zn = 1:3:6)", "cell": {"name": "cell 6, site 73", "atoms_with_no_defect": "In7 Ga21 Zn42 O84", "side_Å": 12.43, "film's_density_g/cm³": 5.44}, "charge": "+2", "metals_about_the_vacant_site_in_the_perfect_film": "Ga2Zn2", "atoms_within_4_Å_of_the_defect_or_described_below,_by_their_numbers_in_this_cell,_xyz_in_Å": "the vacant site: 0.00 0.00 0.00; Zn 58: -0.60 -0.31 1.98; O 105: -1.60 -1.35 0.41; Ga 15: -1.63 -1.33 -1.39; Zn 42: -0.96 2.03 -1.17; O 114: 0.06 -1.87 -1.97; O 97: -2.08 0.52 -1.80; O 142: 2.49 1.26 0.34; O 116: 1.20 -0.04 2.73; O 138: 1.99 0.58 -2.47; O 82: 2.82 -1.50 -0.49; Ga 26: 1.50 -2.68 -1.07; Ga 16: 3.08 0.23 -1.04; Zn 53: -0.81 -2.98 1.09; O 84: -2.29 0.53 2.34; O 139: -1.73 2.81 0.45; O 146: 0.88 2.99 -1.43; Zn 49: 0.96 -0.76 -3.30; O 112: -0.52 -2.08 2.84; Ga 19: 2.06 2.99 0.03; Zn 50: 2.99 0.60 2.09; O 121: 0.82 -3.67 0.24; Ga 9: -2.36 2.37 2.16", "about_this_form": ["The film doesn't go back once this defect is undone, so its changes include a lasting rearrangement."], "nuclei": [{"nucleus": "¹⁷O of atom 97", "is": "the most changed O within 4 Å", "neighbours_(and_how_many_O_each_metal_has)": "Ga at 1.96 Å (4 O), Ga at 1.98 Å (4 O), Zn at 1.98 Å (4 O), Zn at 2.24 Å (4 O)", "from_the_defect_Å": 2.81, "in_the_perfect_film": "Ga at 1.81 Å (4 O), Zn at 1.92 Å (5 O), Zn at 1.94 Å (4 O)", "moved_from_there_Å": 0.52, "in_the_perfect_film_in_r²SCAN": {"C_Q_MHz": 4.04, "η": 0.36}, "C_Q_MHz": {"r²SCAN": 3.36, "LAK": 3.23, "HSE06": 3.47}, "η": {"r²SCAN": 0.63, "LAK": 0.68, "HSE06": 0.6}}, {"nucleus": "⁶⁷Zn of atom 42", "is": "the most changed metal within 4 Å", "neighbours": "O at 1.96, 1.98, 1.98 and 2.09 Å; nearest metal Zn at 2.71 Å", "from_the_defect_Å": 2.54, "in_the_perfect_film": "O at 1.92, 1.97, 2.03, 2.16 and 2.33 Å; nearest metal Zn at 2.82 Å", "moved_from_there_Å": 0.23, "in_the_perfect_film_in_r²SCAN": {"C_Q_MHz": -17.8, "η": 0.66}, "C_Q_MHz": {"r²SCAN": 14.0, "LAK": 14.4, "HSE06": 14.2}, "η": {"r²SCAN": 0.53, "LAK": 0.53, "HSE06": 0.57}}], "other_atoms_within_4_Å": {"columns": "the atom (and its neighbours), its distance from the defect in Å, C_Q in MHz in the perfect film in r²SCAN, the same here in r²SCAN, LAK and HSE06, and η here in r²SCAN", "rows": ["Zn 58 (4 O) 2.10 23.3 -23.5 23.9 -24.6 1.00", "O 105 (GaZn2) 2.13 4.36 -3.90 -3.69 -4.08 0.60", "Ga 15 (4 O) 2.52 -29.7 27.6 27.6 28.6 0.88", "O 114 (Ga2Zn, was Ga2Zn2) 2.72 -1.68 -4.11 -3.88 -4.31 0.87", "O 142 (Ga2Zn) 2.81 4.26 4.66 4.26 4.89 0.54", "O 116 (Zn4) 2.98 -1.71 -2.41 -2.40 -2.39 0.80", "O 138 (Ga2Zn, was Ga2Zn2) 3.23 -2.65 5.21 4.81 5.43 0.41", "O 82 (Ga2Zn) 3.23 5.83 5.88 5.48 6.08 0.54", "Ga 26 (4 O) 3.25 -19.4 -15.5 -15.6 -16.4 0.46", "Ga 16 (4 O) 3.26 -10.8 9.3 9.2 9.6 0.70", "Zn 53 (4 O) 3.28 -22.3 25.4 25.8 25.9 0.81", "O 84 (Ga2Zn) 3.32 5.35 4.63 4.32 4.82 0.67", "O 139 (GaZn3) 3.34 -2.20 -2.11 -1.92 -2.28 0.75", "O 146 (InGa2Zn) 3.43 -1.62 -1.44 -1.35 -1.48 0.58", "Zn 49 (4 O) 3.52 15.4 18.8 19.0 18.8 0.64", "O 112 (GaZn3) 3.55 2.94 -3.00 -2.85 -3.13 0.50", "Ga 19 (4 O) 3.63 -16.2 -17.8 -17.8 -18.9 0.51", "Zn 50 (4 O) 3.70 -15.6 14.2 14.5 14.5 0.84", "O 121 (GaZn2, was InGaZn) 3.77 4.77 4.54 4.18 4.77 0.68", "Ga 9 (4 O) 3.98 18.9 16.8 16.7 17.5 0.32"]}, "run_times": ["r²SCAN ground state, with core levels and field gradients, in VASP, 2 runs (153 to 154 atoms): 434 to 593 s each on 16 vCPUs (AMD EPYC, Intel Xeon).", "LAK ground state, with core levels and field gradients, in VASP (153 atoms): 950 s on 16 vCPUs (Intel Xeon).", "HSE06 ground state, with core levels and field gradients, in VASP (153 atoms): 2,451 s on 16 vCPUs (Intel Xeon)."]}